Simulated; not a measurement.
{"formula": "Ag2Al2Se3S", "space_group": "C2", "property": "point defect", "of": {"defect": "Se on Al's site"}, "method": {"name": "r²SCAN supercell at one k-point, searched from several starting structures in PBEsol, corrected for its size, and set against HSE06's band edges", "program": "VASP 6.6.1, with our DFT code for the band edges and the permittivity, and pydefect 0.10.1 for the correction", "known_error": "This sort of defect wasn't checked systematically, but donors' levels deeper than 0.1 eV were 0.4 eV from measured ones on average, and anion vacancies' 0.6 eV; formation energies were 0.5 eV off for Schottky and Frenkel pairs, nearly all in halides, and a like calculation of neutral oxygen vacancies was 0.8 eV off."}, "notes": ["Charges from +3 to −3 were calculated, in a supercell of 48 atoms whose images lie 10.9 Å apart. There, at one mean-value k-point, away from Γ, VASP relaxed 29 defect structures with PBEsol, and then, with r²SCAN, the best at each charge that the defect held. A relaxation stops, often at its first step in the second functional, once it is predicted to gain under 4 meV more in the first or 8 meV in the second, and that gain is counted. One that runs out of steps may have up to 50 meV left. The size correction (after Kumagai and Oba) uses a static permittivity of 8.0 to 8.5 by axis.", "The remaining notes are on the crystal's structure and ground state.", "r²SCAN puts Cu's and Ag's filled d levels too high, so such a compound's gap is typically 0.6 to 1.1 eV too narrow, and can close."], "caution": "Some of these results are doubtful; see the notes after them.", "values": {"host_band_gap_eV": 2.5, "stable_charges": [1, 0, -1, -2, -3], "transition_levels": [{"charges": "+1/0", "above_valence_band_eV": 0.8, "below_conduction_band_eV": 1.7}, {"charges": "0/-1", "above_valence_band_eV": 1.28, "below_conduction_band_eV": 1.22}, {"charges": "-1/-2", "above_valence_band_eV": 2.28, "below_conduction_band_eV": 0.22}, {"charges": "-2/-3", "above_valence_band_eV": 2.38, "below_conduction_band_eV": 0.12}], "formation_energy_with_fermi_level_at_valence_band_top_eV": {"+1": 1.12, "0": 1.93, "-1": 3.21, "-2": 5.49, "-3": 7.87}, "formation_energy_with_fermi_level_in_mid_gap_eV": 1.93, "growth_for_these_energies": {"favours_the_defect": "most", "chemical_potentials_from_elements_at_0_K_eV": {"Se": 0.0, "Al": -2.7}, "in_equilibrium_with": ["elemental Se", "solid AgAlSe₂ from the Materials Project", "solid AgSe₂ (structure by analogy)"]}, "opposite_growth": {"chemical_potentials_from_elements_at_0_K_eV": {"Se": -0.74, "Al": -1.49}, "in_equilibrium_with": ["elemental Ag", "solid AgAlS₂ from the Materials Project", "solid AgAlSe₂ from the Materials Project", "solid Al₂S₃ from the Materials Project"], "adds_to_formation_energy_eV": 1.95}, "unpaired_electrons": {"+1": 0, "0": 1, "-1": 0, "-2": 1, "-3": 0}, "capture_of_a_carrier": {"charge_before": -1, "captures": "hole", "zero_phonon_line_eV": 1.28, "relaxation_energy_eV": 0.29, "mean_phonon_energy_meV": 20, "huang_rhys_factor": null, "classical_barrier_to_nonradiative_capture_eV": 0.84, "emission_peak_if_radiative_eV": 0.99, "emission_width_at_300_K_eV": 0.3}}, "structure": {"cell": {"a": 12.223, "b": 5.982, "c": 5.883, "beta": 118.28}, "sites": [["Ag", "4c", 0.1158, 0, 0.8415], ["Al", "4c", 0.1233, 0.489, 0.3775], ["Se", "2a", 0, 0.7069, 0], ["Se", "4c", 0.2539, 0.7348, 0.7204], ["S", "2b", 0, 0.296, 0.5]], "relaxed_in": "r²SCAN", "starting_structure": "a calculated one from the Open Quantum Materials Database"}, "ground_state": {"method": "r²SCAN", "program": "our DFT code", "energy_above_hull_meV_per_atom": 3, "magnetic_order": "none"}, "notes_on_the_results": {"notes": ["Aligned by the mean electrostatic potential, HSE06's valence-band top lies 0.45 eV below r²SCAN's, and its conduction-band bottom 0.11 eV above r²SCAN's, whose gap is 1.94 eV with the supercell's settings. Unless it is said below, a deep level stays put while those edges move, so its depth changes by that edge's shift.", "At a charge of +1, it has 1 S at 2.47 Å and 3 Se at 2.57 to 2.59 Å, where Al had 1 S at 2.27 Å and 3 Se at 2.39 Å. At a charge of 0, with one unpaired electron and 69% of the atoms' spin on two Se, it has 2 Se at 2.50 to 2.58 Å and 1 S at 2.51 Å, where Al had 1 S at 2.27 Å and 3 Se at 2.39 Å (of which 1 Se is now 3.07 Å away), and lies 0.7 Å off the site. At a charge of −1, it has 3 Se at 2.52 to 2.62 Å, where Al had 1 S at 2.27 Å and 3 Se at 2.39 Å (of which 1 S is now 3.31 Å away), and lies 1.0 Å off the site. At a charge of −2, with one unpaired electron and 47% of the atoms' spin on one Se, it has 1 Se at 2.39 Å, 1 Al at 2.55 Å and 1 S at 2.79 Å, where Al had 1 S at 2.27 Å and 3 Se at 2.39 Å (of which 2 Se are now 3.18 to 3.32 Å away), and lies 1.5 Å off the site, and one Se atom has moved 1.0 Å away from the defect's site. At a charge of −3, it has 1 Al at 2.35 Å and 1 Se at 2.42 Å, where Al had 1 S at 2.27 Å and 3 Se at 2.39 Å (of which 2 Se are now 3.39 to 3.51 Å away and 1 S is now 2.98 Å away), and lies 1.8 Å off the site, and one Se atom has moved 1.2 Å away from the defect's site.", "These energies put the crystal 3 meV per atom above its competing phases of other formulas, which is within the functional's error, so it is taken as level with them, which narrows the chemical potentials' range or fixes them.", "At a charge of −1 the defect can capture a hole from the valence-band top, which frees 1.28 eV. The atoms then move, by 14.7 amu^½ Å in mass-weighted distance, and give 0.29 eV to phonons, so the emission peaks at 0.99 eV. Of that relaxation, 0.08 eV is the correction for the cell's size, mostly for the ions' polarisation beyond it. The motion and its forces are only those within the cell. By the forces that set off that motion, the phonons' mean energy is 20 meV, and so the Huang–Rhys factor is 14. That makes the band 0.18 eV wide at half its height in the cold, and 0.30 eV at 300 K. The two states' parabolas cross 0.84 eV up, which is the classical barrier to capture without light. Any error in HSE06's gap passes into these energies. Stiff modes rule the phonons' mean energy, and far softer ones the atoms' motion, so that Huang–Rhys factor can't be trusted. In our tests in GaN, this method's emission peaks were 0.15 to 0.9 eV too low.", "That near the conduction-band bottom, and at so high a charge, (−1/−2) and (−2/−3) may not lie in the gap at all, given the error of the correction for the cell's size.", "The size correction reaches 2.0 eV, so the energy at a charge of −3 is less sure. The charge −2 is stable by only 0.05 eV, which is within this method's error, so it may not be stable at all. Only the nearest neighbours are listed, so longer bonds may be left out. HSE06 often makes so wide a gap too narrow, by a few tenths of an eV or, in the widest, by over 2 eV, so levels may lie further from one edge or both than is given, and one just inside the true gap may be missed. The edges' error also passes into the formation energies of charged states, and of those with a shallow or localised carrier."]}, "run_times": {"this_property": ["Our DFT code, r²SCAN single point (8 atoms, 60 k-points): 11 s on 4 vCPUs (AMD EPYC).", "Our DFT code, HSE06 single point with band energies (8 atoms, 60 k-points, bands at 3 k-points): 76 s on 16 vCPUs (AMD EPYC).", "Our DFT code, r²SCAN single point with band energies (8 atoms, 5×5×5 k-mesh, bands at 4 k-points): 15 s on 4 vCPUs (AMD EPYC).", "Our DFT code, r²SCAN DFPT Γ-point phonons, permittivity and Born charges with their ground state (8 atoms, 75 k-points, further k-points of its own for the field's response): 47 s on 16 vCPUs (AMD EPYC).", "pydefect, finite-size charge corrections, 39 runs: 2 to 4 s each on 4 vCPUs (AMD EPYC), summing to 1.9 min.", "Its runs, timed or not, include those on the perfect crystal, and any on an element, but not those behind its hull of competing phases."]}}